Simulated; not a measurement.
{"formula": "Zr5Ir2In4", "space_group": "Pbam", "property": "electric field gradients and quadrupole couplings", "method": {"name": "r²SCAN", "program": "dft", "known_error": "These runs use's own PAW data, which differ from the ground state's."}, "notes": ["The gradients are for atoms at rest. Vzz is the tensor's principal value of largest size. A coupling is the size of eQVzz/h, for the isotope's tabulated quadrupole moment Q (Stone, IAEA, INDC(NDS)-0833, 2021). A site's number counts its element's sites in the structure's order.", "Spin–orbit coupling is left out, which can move the gradients at and beside Ir and In. In our tests it moved some heavy elements' by next to nothing, and Bi's in Bi₂Se₃ by over half."], "values": {"sites": {"Zr1": {"Vzz_1e21_V_per_m2": 6.4, "asymmetry": 0.24, "isotope": "91Zr", "quadrupole_coupling_size_MHz": 27.2, "highest_NQR_line_MHz": 8.07}, "Zr2": {"Vzz_1e21_V_per_m2": -4.54, "asymmetry": 0.47, "isotope": "91Zr", "quadrupole_coupling_size_MHz": 19.3, "highest_NQR_line_MHz": 5.58}, "Zr3": {"Vzz_1e21_V_per_m2": 12.6, "asymmetry": 0.18, "isotope": "91Zr", "quadrupole_coupling_size_MHz": 53.5, "highest_NQR_line_MHz": 16.0}, "Ir": {"Vzz_1e21_V_per_m2": 30.0, "asymmetry": 0.25, "Vzz_axis": "along c", "isotope": "191Ir", "quadrupole_coupling_size_MHz": 592, "highest_NQR_line_MHz": 299}, "In1": {"Vzz_1e21_V_per_m2": -10.8, "asymmetry": 0.53, "isotope": "115In", "quadrupole_coupling_size_MHz": 202, "highest_NQR_line_MHz": 32.9}, "In2": {"Vzz_1e21_V_per_m2": -10.5, "asymmetry": 0.15, "isotope": "115In", "quadrupole_coupling_size_MHz": 195, "highest_NQR_line_MHz": 32.5}}}, "structure": {"cell": {"a": 7.637, "b": 17.509, "c": 3.412}, "sites": [["Zr", "2a", 0, 0, 0], ["Zr", "4g", 0.1373, 0.4192, 0], ["Zr", "4g", 0.2402, 0.7225, 0], ["Ir", "4h", 0.0509, 0.307, 0.5], ["In", "4h", 0.0602, 0.851, 0.5], ["In", "4h", 0.1995, 0.5669, 0.5]], "relaxed_in": "r²SCAN", "starting_structure": "a guess, made by putting other elements into another crystal's structure, and relaxing or resizing it with learned potentials"}, "ground_state": {"method": "r²SCAN", "program": "dft", "energy_above_hull_meV_per_atom": 0, "magnetic_order": "none"}, "notes_on_the_results": {"notes": ["By Löwdin's projections in the DFT code, Ir's d orbitals hold 8.00 electrons, and dxy + dx²−y² − (dxz + dyz)/2 − dz² is 0.00, with z along the axis of Vzz. These counts move charge from anions to cations, so they compare only between sites with like neighbours, and to about 0.03 electron. A positive imbalance makes Vzz more positive, but uneven p orbitals, which aren't counted, often outweigh it.", "The gradient at Ir is less sure than the known error says.", "At Zr1, Zr2, Zr3, In1 and In2, a coarser mesh of k-points may change the gradient by up to a quarter, or by 0.04 × 10²¹ V/m² where it is small."]}, "run_times": {"this_property": ["r²SCAN single point with electric field gradients (22 atoms, 420 k-points): 3.5 min on 4 vCPUs (Intel Xeon).", "r²SCAN single point with electric field gradients on a coarser k-mesh as a check (22 atoms, 200 k-points): 1.9 min on 4 vCPUs (Intel Xeon).", "r²SCAN single point (22 atoms, 200 k-points): 27 s on 16 vCPUs (AMD EPYC).", "Together these used 29 vCPU-minutes."]}}